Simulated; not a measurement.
{"formula": "Rb2Li2US4", "space_group": "C2/m", "property": "magnetic ground state among collinear orders", "method": {"name": "r²SCAN+rVV10", "program": "dft", "known_error": "On compounds of Ce, Yb and the actinides in our tests, it told rightly whether a magnet has a net moment or is an antiferromagnet in 29 of 41, and gave moments to 30 of 43 that have no magnetic order. Its competing phases and elements may have used any of our builds. Put on one zero, their energies agreed within 0.13 meV per atom in nine of ten, but about one magnetic run in fifty ended in another state."}, "notes": ["The moments are spins alone, and a site's is that within a sphere whose radius is about 0.4 of its atom's shortest bond.", "A label such as S1 counts that element's sites, in the structure's order.", "The values with spin–orbit coupling rest on a further run, with no atom moved and the spins started along c. All the others leave it out. A small change in an actinide's spin doesn't show that the coupling matters little.", "A partly filled 5f shell has several states in r²SCAN, and a calculation can end in one that is up to 0.1 eV per atom above the lowest, with another gap and another ranking of the magnetic orders.", "The moments on uranium are the spins alone, without the orbital moment, which opposes the spin and is usually as large or larger. The real moments on uranium, and their order, may be quite different, or they may vanish.", "r²SCAN puts the filled 5f levels of uranium too high and the empty ones too low, so the real gap may be much wider than r²SCAN's.", "With spin–orbit coupling a gap in r²SCAN+rVV10 is usually too narrow, so it needn't be nearer the real one than the gap without."], "caution": "Some of these results are doubtful; see the notes after them.", "structure": {"cell": {"a": 14.838, "b": 4.121, "c": 7.611, "beta": 109.72}, "sites": [["Rb", "4i", 0.1376, 0, 0.5626], ["Li", "4i", 0.3182, 0, 0.0128], ["U", "2a", 0, 0, 0], ["S", "4i", 0.1927, 0, 0.1587], ["S", "4i", 0.4823, 0, 0.2259]], "relaxed_in": "r²SCAN+rVV10", "starting_structure": "a calculated one from the Alexandria database"}, "values": {"magnetic_order": "antiferromagnetic", "kind_of_order_is_decided_in_this_method": true, "net_moment_μB_per_formula_unit": 0.0, "site_moments_μB": {"U": [1.91, -1.91], "S1": [0.03, -0.03], "S2": [0.03, -0.03, 0.0]}, "with_spin_orbit": {"sizes_of_spin_moments_μB": {"U": 1.76}}, "without_it_on_the_same_k_points": {"sizes_of_spin_moments_μB": {"U": 1.91}}, "list_of_orders": [{"order": "the ground state's order (spins opposed in half of the U–U pairs at 4.12 Å, none at 7.61 Å and 1/4 at 7.70 Å)", "energy_meV_per_magnetic_atom": -36}, {"order": "spins opposed in none of the U–U pairs at 4.12 Å, none at 7.61 Å and all at 7.70 Å", "energy_meV_per_magnetic_atom": -0.2}, {"order": "parallel spins", "energy_meV_per_magnetic_atom": 0}, {"order": "spins opposed in none of the U–U pairs at 4.12 Å, half at 7.61 Å and none at 7.70 Å", "energy_meV_per_magnetic_atom": 0.0}, {"order": "spins opposed in all of the U–U pairs at 4.12 Å, none at 7.61 Å and half at 7.70 Å", "energy_meV_per_magnetic_atom": 4.1}]}, "ground_state": {"method": "r²SCAN+rVV10", "program": "dft", "energy_above_hull_meV_per_atom": 0}, "notes_on_the_results": {"notes": ["By their coarse meshes of k-points, the list's energies can be several meV off.", "Spins are opposed in half of the U–U pairs at 4.12 Å. The spins form (110) layers 4.0 Å apart, two up and two down.", "This is the lowest state found from ten collinear starts. The list's distances and energies, per U, are from rougher runs with fewer k-points, on the structure relaxed from parallel spins. With the two compared states relaxed and with the full k-points, this state lies 3.5 meV per U below parallel spins. The list leaves out further states, from +0.1 up.", "The list's differences are far larger than the final runs', so its states probably have other fillings of the orbitals, and those differences aren't couplings of the spins."]}}